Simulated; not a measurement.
{"material": "TiAl(101) on ZrSi₂(111) (C49 structure)", "family": "metal films on ceramics with which they would react", "design": {"metal": "TiAl(101)", "substrate": "ZrSi2(111)"}, "interface": "TiAl(101) on ZrSi₂(111) (C49 structure)", "metal_structure": "L1₀", "model": "A clean film on a clean face, at 0 K. It is strained to a common cell with at least six of its atoms to a layer, and never to a smaller one or a multiple of that, even where the two lattices match, so it usually meets the face at many different sites. The work of adhesion is the work to part them, or twice the metal's surface energy if that is less. The contact angle follows from it by the Young–Dupré equation.", "method": "r²SCAN+rVV10 with PAW at 450 eV, in the DFT code. The learned potential PET-MAD searched for the face's reconstruction and the film's placing, and DFT relaxed the lowest that it found, with the ceramic's lower half held and the film's outer layers rigid. There is no dipole correction. Each material's crystal and surface energy, and an insulator's band edges, were calculated once beforehand, and aren't among this design's timed runs.", "check_against_measurements": {"summary": "This method failed its check. On 45 pairs that would react, changes in the work of adhesion were 1.3 J/m² from those of liquid drops, mostly read at second hand, where 0.45 was allowed and predicting none gives 0.94. Under half of the large changes had the right sign. The drops' works were divided by 0.78, for temperature. A real drop lies on the products of its reaction, while this film lies on the unreacted crystal. The angle was not scored, and the height and any barrier are unchecked.", "properties": {}}, "known_limit": "The work to part is the strained film's, while the metal's surface energy is the unstrained one. The contact angle, the cap on the work of adhesion and any interface energy therefore mix the two, and may be biased where the strain changes the film's area by over 5%, as it does in this cell. The size of that bias wasn't calculated.", "warnings": ["The film is perfectly ordered, and none of its elements is let gather at a face. Its contact angle is only formal."], "work_of_adhesion_J_per_m2": 3.02, "work_to_part_J_per_m2": 3.02, "work_to_part_before_sides_relax_J_per_m2": 3.51, "work_to_part_by_PET_MAD_J_per_m2": 2.77, "given_back_as_sides_relax_J_per_m2": {"film": 0.21, "ceramic": 0.29}, "contact_angle_degrees": 62, "metal_surface_energy_J_per_m2": 2.05, "ceramic_surface_energy_mean_of_both_faces_J_per_m2": 1.85, "first_layer_above_highest_ceramic_atom_angstrom": 1.84, "first_layer_to_nearest_ceramic_atom": {"Al–Si": {"least_angstrom": 2.48, "mean_angstrom": 2.75, "film_atoms": 8, "film_atoms_near_the_least": 5, "near_means_within_angstrom": 0.35}, "Al–Zr": {"least_angstrom": 2.87, "mean_angstrom": 3.41, "film_atoms": 8, "film_atoms_near_the_least": 3, "near_means_within_angstrom": 0.35}, "Ti–Si": {"least_angstrom": 2.44, "mean_angstrom": 2.56, "film_atoms": 8, "film_atoms_near_the_least": 8, "near_means_within_angstrom": 0.35}, "Ti–Zr": {"least_angstrom": 3.22, "mean_angstrom": 3.47, "film_atoms": 8, "film_atoms_near_the_least": 6, "near_means_within_angstrom": 0.35}}, "in_the_top_angstrom_of_a_cell_of_the_bare_face": "3 Si and 1 Zr", "area_angstrom2": 117.1, "film_principal_strains": [0.0395, 0.0175], "angle_as_laid_between_film_shortest_in_plane_bond_and_face_shortest_repeat_degrees": 80.1, "k_mesh": [3, 2, 1], "crystals": ["ZrSi₂ is indexed in Cmcm, with a = 3.685 Å, b = 14.809 Å, c = 3.661 Å, as DFT relaxed it. It started from the Crystallography Open Database's entry 1532424, which PET-MAD relaxed first.", "TiAl is indexed in P4/mmm, with a = 2.806 Å, c = 4.057 Å, as DFT relaxed it. It started from the Materials Project's entry mp-1953, which PET-MAD relaxed first."], "structure_relaxed_by_PET_MAD": {"cell_angstrom": [[-8.52, -5.117, 0.0], [5.851, -10.234, 0.0], [0.0, 0.0, 29.226]], "elements": ["Si", "Si", "Si", "Zr", "Zr", "Zr", "Zr", "Zr", "Zr", "Si", "Si", "Si", "Si", "Si", "Si", "Si", "Si", "Si", "Si", "Si", "Si", "Zr", "Zr", "Zr", "Zr", "Zr", "Zr", "Si", "Si", "Si", "Si", "Si", "Si", "Si", "Si", "Si", "Si", "Si", "Si", "Zr", "Zr", "Zr", "Zr", "Zr", "Zr", "Si", "Si", "Si", "Si", "Si", "Si", "Si", "Si", "Si", "Si", "Si", "Si", "Zr", "Zr", "Zr", "Zr", "Zr", "Zr", "Si", "Si", "Si", "Si", "Si", "Si", "Si", "Si", "Si", "Ti", "Ti", "Ti", "Ti", "Ti", "Ti", "Ti", "Ti", "Al", "Al", "Al", "Al", "Al", "Al", "Al", "Al", "Ti", "Ti", "Ti", "Ti", "Ti", "Ti", "Ti", "Ti", "Al", "Al", "Al", "Al", "Al", "Al", "Al", "Al", "Ti", "Ti", "Ti", "Ti", "Ti", "Ti", "Ti", "Ti", "Al", "Al", "Al", "Al", "Al", "Al", "Al", "Al", "Ti", "Ti", "Ti", "Ti", "Ti", "Ti", "Ti", "Ti", "Al", "Al", "Al", "Al", "Al", "Al", "Al", "Al"], "positions_angstrom": [[-1.067, -5.688, 5.5], [-0.177, -0.57, 5.5], [-1.956, -10.805, 5.5], [-2.354, -8.146, 5.911], [-1.464, -3.029, 5.911], [-3.244, -13.263, 5.911], [1.462, -4.892, 6.624], [-6.168, -4.892, 6.624], [0.572, -10.009, 6.624], [1.174, -2.22, 6.432], [-0.605, -12.455, 6.432], [0.284, -7.338, 6.432], [-4.032, -6.521, 7.407], [2.708, -11.639, 7.407], [3.598, -6.521, 7.407], [-4.505, -9.086, 7.355], [-3.615, -3.969, 7.355], [3.125, -9.086, 7.355], [-0.222, -3.225, 8.207], [-2.002, -13.459, 8.207], [-1.112, -8.342, 8.207], [-1.493, -5.656, 8.326], [-0.603, -0.539, 8.326], [-2.383, -10.773, 8.326], [-6.134, -7.456, 9.08], [0.607, -12.574, 9.08], [1.496, -7.456, 9.08], [1.238, -4.783, 9.236], [-6.392, -4.783, 9.236], [0.348, -9.9, 9.236], [-4.033, -9.137, 9.956], [-3.144, -4.02, 9.956], [3.597, -9.137, 9.956], [-3.597, -6.577, 9.958], [3.144, -11.694, 9.958], [-4.486, -11.694, 9.958], [-7.957, -5.811, 10.805], [-1.195, -10.963, 10.679], [-0.314, -5.808, 10.772], [-1.494, -8.254, 10.893], [-0.613, -3.125, 10.945], [-2.411, -13.382, 10.919], [2.409, -4.954, 11.696], [-5.227, -4.975, 11.681], [1.492, -10.089, 11.672], [-6.47, -7.38, 11.809], [0.251, -12.548, 11.762], [1.168, -7.397, 11.794], [-3.106, -6.615, 12.471], [-2.292, -1.519, 12.536], [-4.055, -11.76, 12.49], [-3.589, -9.202, 12.457], [-2.711, -4.093, 12.506], [3.996, -9.207, 12.546], [0.724, -3.316, 13.528], [-1.213, -13.54, 13.5], [-0.344, -8.373, 13.444], [0.262, -0.66, 13.546], [-1.475, -10.872, 13.232], [-0.521, -5.706, 13.463], [-5.128, -7.554, 14.14], [1.431, -12.718, 14.171], [2.355, -7.546, 14.215], [2.215, -4.87, 14.607], [-5.746, -4.908, 14.632], [0.732, -10.037, 14.65], [-2.602, -6.804, 14.899], [-1.994, -1.63, 14.991], [-3.383, -11.922, 14.875], [-2.31, -4.205, 14.906], [4.391, -9.199, 14.986], [-3.024, -9.347, 14.838], [1.866, -10.683, 16.749], [1.729, -15.725, 16.67], [-1.337, -5.613, 16.831], [-1.302, -10.688, 16.469], [-1.058, -15.939, 16.83], [-4.296, -10.549, 16.798], [-3.832, -15.804, 16.991], [-7.062, -10.809, 16.884], [3.066, -13.207, 17.01], [-2.696, -8.156, 17.014], [0.251, -8.209, 16.729], [0.227, -13.25, 16.831], [-5.595, -8.116, 16.946], [-2.572, -13.28, 16.901], [-2.6, -18.408, 16.546], [-5.434, -13.208, 16.98], [1.666, -14.188, 19.123], [-4.128, -9.082, 19.171], [-1.216, -9.106, 19.054], [-1.173, -14.213, 19.09], [-6.996, -9.076, 19.08], [-4.015, -14.175, 19.184], [4.552, -14.187, 19.106], [1.641, -9.079, 19.124], [3.081, -11.61, 19.162], [-2.733, -6.503, 19.135], [0.123, -6.55, 19.126], [0.217, -11.618, 19.036], [0.318, -16.744, 19.13], [-2.645, -11.605, 19.059], [-2.524, -16.781, 19.136], [-5.515, -11.612, 19.153], [1.651, -12.559, 21.418], [-4.135, -7.442, 21.418], [-1.274, -7.442, 21.418], [-1.21, -12.559, 21.418], [-1.146, -17.676, 21.418], [-4.071, -12.559, 21.418], [4.513, -12.559, 21.418], [1.587, -7.442, 21.418], [3.05, -10.0, 21.418], [3.114, -15.118, 21.418], [0.124, -4.883, 21.418], [0.189, -10.0, 21.418], [0.253, -15.118, 21.418], [-2.673, -10.0, 21.418], [-2.608, -15.118, 21.418], [-5.534, -10.0, 21.418], [1.63, -10.903, 23.726], [1.695, -16.02, 23.726], [-1.295, -5.786, 23.726], [-1.231, -10.903, 23.726], [-1.167, -16.02, 23.726], [-4.092, -10.903, 23.726], [-4.028, -16.02, 23.726], [-6.953, -10.903, 23.726], [3.093, -13.461, 23.726], [-2.693, -8.344, 23.726], [0.168, -8.344, 23.726], [0.232, -13.461, 23.726], [-5.555, -8.344, 23.726], [-2.629, -13.461, 23.726], [-2.565, -18.579, 23.726], [-5.49, -13.461, 23.726]]}, "structure_relaxed_by_DFT": {"cell_angstrom": [[-8.52, -5.117, 0.0], [5.851, -10.234, 0.0], [0.0, 0.0, 29.226]], "elements": ["Si", "Si", "Si", "Zr", "Zr", "Zr", "Zr", "Zr", "Zr", "Si", "Si", "Si", "Si", "Si", "Si", "Si", "Si", "Si", "Si", "Si", "Si", "Zr", "Zr", "Zr", "Zr", "Zr", "Zr", "Si", "Si", "Si", "Si", "Si", "Si", "Si", "Si", "Si", "Si", "Si", "Si", "Zr", "Zr", "Zr", "Zr", "Zr", "Zr", "Si", "Si", "Si", "Si", "Si", "Si", "Si", "Si", "Si", "Si", "Si", "Si", "Zr", "Zr", "Zr", "Zr", "Zr", "Zr", "Si", "Si", "Si", "Si", "Si", "Si", "Si", "Si", "Si", "Ti", "Ti", "Ti", "Ti", "Ti", "Ti", "Ti", "Ti", "Al", "Al", "Al", "Al", "Al", "Al", "Al", "Al", "Ti", "Ti", "Ti", "Ti", "Ti", "Ti", "Ti", "Ti", "Al", "Al", "Al", "Al", "Al", "Al", "Al", "Al", "Ti", "Ti", "Ti", "Ti", "Ti", "Ti", "Ti", "Ti", "Al", "Al", "Al", "Al", "Al", "Al", "Al", "Al", "Ti", "Ti", "Ti", "Ti", "Ti", "Ti", "Ti", "Ti", "Al", "Al", "Al", "Al", "Al", "Al", "Al", "Al"], "positions_angstrom": [[-1.067, -5.688, 5.5], [-0.177, -0.57, 5.5], [-1.956, -10.805, 5.5], [-2.354, -8.146, 5.911], [-1.464, -3.029, 5.911], [-3.244, -13.263, 5.911], [1.462, -4.892, 6.624], [-6.168, -4.892, 6.624], [0.572, -10.009, 6.624], [1.174, -2.22, 6.432], [-0.605, -12.455, 6.432], [0.284, -7.338, 6.432], [-4.032, -6.521, 7.407], [2.708, -11.639, 7.407], [3.598, -6.521, 7.407], [-4.505, -9.086, 7.355], [-3.615, -3.969, 7.355], [3.125, -9.086, 7.355], [-0.222, -3.225, 8.207], [-2.002, -13.459, 8.207], [-1.112, -8.342, 8.207], [-1.493, -5.656, 8.326], [-0.603, -0.539, 8.326], [-2.383, -10.773, 8.326], [-6.134, -7.456, 9.08], [0.607, -12.574, 9.08], [1.496, -7.456, 9.08], [1.238, -4.783, 9.236], [-6.392, -4.783, 9.236], [0.348, -9.9, 9.236], [-4.033, -9.137, 9.956], [-3.144, -4.02, 9.956], [3.597, -9.137, 9.956], [-3.597, -6.577, 9.958], [3.144, -11.694, 9.958], [-4.486, -11.694, 9.958], [-7.942, -5.816, 10.804], [-1.188, -10.955, 10.694], [-0.291, -5.803, 10.796], [-1.48, -8.253, 10.882], [-0.6, -3.136, 10.928], [-2.391, -13.39, 10.903], [2.407, -4.952, 11.706], [-5.236, -4.974, 11.689], [1.486, -10.086, 11.684], [-6.494, -7.382, 11.822], [0.245, -12.538, 11.765], [1.17, -7.392, 11.801], [-3.112, -6.619, 12.481], [-2.276, -1.521, 12.531], [-4.032, -11.758, 12.488], [-3.585, -9.193, 12.452], [-2.707, -4.1, 12.494], [4.0, -9.207, 12.53], [0.69, -3.289, 13.56], [-1.218, -13.51, 13.481], [-0.355, -8.352, 13.433], [0.285, -0.642, 13.538], [-1.444, -10.858, 13.256], [-0.503, -5.707, 13.498], [-5.138, -7.539, 14.154], [1.449, -12.718, 14.182], [2.374, -7.547, 14.226], [2.184, -4.866, 14.557], [-5.766, -4.883, 14.616], [0.767, -10.019, 14.604], [-2.611, -6.796, 14.897], [-1.985, -1.616, 14.963], [-3.335, -11.889, 14.897], [-2.373, -4.257, 14.895], [4.455, -9.164, 14.955], [-3.045, -9.383, 14.85], [1.817, -10.68, 16.746], [1.728, -15.707, 16.625], [-1.324, -5.605, 16.808], [-1.27, -10.71, 16.463], [-1.068, -15.911, 16.806], [-4.312, -10.543, 16.782], [-3.899, -15.788, 16.958], [-7.064, -10.782, 16.849], [3.058, -13.202, 16.97], [-2.718, -8.166, 16.984], [0.258, -8.173, 16.674], [0.22, -13.247, 16.819], [-5.603, -8.101, 16.939], [-2.588, -13.284, 16.912], [-2.594, -18.35, 16.624], [-5.451, -13.208, 16.958], [1.656, -14.182, 19.11], [-4.129, -9.076, 19.165], [-1.229, -9.094, 19.031], [-1.188, -14.195, 19.088], [-7.002, -9.042, 19.08], [-4.043, -14.153, 19.167], [4.544, -14.173, 19.094], [1.608, -9.057, 19.104], [3.062, -11.602, 19.137], [-2.729, -6.496, 19.11], [0.113, -6.535, 19.094], [0.207, -11.62, 19.014], [0.3, -16.738, 19.09], [-2.662, -11.594, 19.046], [-2.547, -16.753, 19.113], [-5.542, -11.604, 19.114], [1.635, -12.557, 21.376], [-4.151, -7.44, 21.376], [-1.29, -7.44, 21.376], [-1.226, -12.557, 21.376], [-1.162, -17.675, 21.376], [-4.087, -12.557, 21.376], [4.497, -12.557, 21.376], [1.571, -7.44, 21.376], [3.034, -9.999, 21.376], [3.098, -15.116, 21.376], [0.108, -4.882, 21.376], [0.173, -9.999, 21.376], [0.237, -15.116, 21.376], [-2.689, -9.999, 21.376], [-2.624, -15.116, 21.376], [-5.55, -9.999, 21.376], [1.614, -10.901, 23.684], [1.679, -16.019, 23.684], [-1.311, -5.784, 23.684], [-1.247, -10.901, 23.684], [-1.183, -16.019, 23.684], [-4.108, -10.901, 23.684], [-4.044, -16.019, 23.684], [-6.969, -10.901, 23.684], [3.077, -13.46, 23.684], [-2.709, -8.343, 23.684], [0.152, -8.343, 23.684], [0.216, -13.46, 23.684], [-5.571, -8.343, 23.684], [-2.645, -13.46, 23.684], [-2.581, -18.577, 23.684], [-5.506, -13.46, 23.684]]}, "notes_on_the_results": {"warnings": ["Relaxed from where they part, the two sides would give 3.18 J/m². The work to part is less, since a side lies lower when it's relaxed as it was first made.", "By PET-MAD's energies of known phases, these two would react, by 0.18 eV an atom. This is their contact before any new phase has grown."]}, "run_times": ["search of a film's placings with PET-MAD (136 atoms): 113 s on 16 vCPUs (Intel Xeon).", "r²SCAN+rVV10 relaxation of a slab, 5 runs (64 to 136 atoms): 44 to 319 s each on 16 vCPUs (Intel Xeon)."]}